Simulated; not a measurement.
{"formula": "CaSn2O3", "space_group": "Pnma", "property": "electronic permittivity and Born charges", "method": {"name": "HSE06 perturbation theory, with the ions held, on the structure from r²SCAN+rVV10", "program": "dft", "known_error": "In our tests of HSE06 on 19 crystals without moments, the electronic permittivity was typically 2% from the measured one, and at worst 35% too low."}, "notes": ["Those differ slightly, which adds to the error of any difference between the runs, and can by itself fail a check.", "The indices and the reflectance, at normal incidence, hold well below the gap and above the vibrations, and the polarisability is by Clausius and Mossotti's relation. A single permittivity is a mean over directions, and the single index and the reflectance follow from the mean electronic permittivity. The principal indices are listed lowest first, and the birefringence is their spread.", "Tensors have x along a and y in the plane of a and b, and a Born tensor is that of the atom at its site's listed position, with a row for each direction of the field. An element's sites are numbered in the structure's order.", "The structure's stability wasn't tested in HSE06.", "The values leave out spin–orbit coupling.", "The remaining notes are on the crystal's structure and ground state.", "The gap in r²SCAN+rVV10 is typically 20 to 30% too narrow, by our tests."], "caution": "Some of these results are doubtful; see the notes after them.", "structure": {"cell": {"a": 5.722, "b": 13.943, "c": 5.387}, "sites": [["Ca", "4c", 0.2269, 0.25, 0.0368], ["Sn", "8d", 0.2339, 0.6029, 0.0032], ["O", "4c", 0.3175, 0.25, 0.6193], ["O", "8d", 0.0074, 0.6429, 0.7196]], "relaxed_in": "r²SCAN+rVV10", "starting_structure": "a calculated one from the Open Quantum Materials Database"}, "values": {"electronic_permittivity": 5.31, "refractive_index": 2.3, "principal_refractive_indices": [2.277, 2.278, 2.355], "birefringence": 0.078, "reflectance_below_the_gap": 0.156, "electronic_polarisability_Å3_per_formula_unit": 15.1, "electronic_permittivity_tensor": [[5.55, 0, 0], [0, 5.19, 0], [0, 0, 5.18]], "born_charges_e": [{"site": "Ca", "mean": 2.43, "tensor": [[2.44, 0, 0.05], [0, 2.31, 0], [-0.1, 0, 2.54]]}, {"site": "Sn", "mean": 2.64, "tensor": [[2.65, -0.16, -0.09], [-0.19, 2.79, 0.25], [-0.14, -0.54, 2.48]]}, {"site": "O1", "mean": -2.62, "tensor": [[-1.42, 0, 0.17], [0, -4.55, 0], [-0.08, 0, -1.88]]}, {"site": "O2", "mean": -2.54, "tensor": [[-3.16, -0.03, -1.86], [-0.08, -1.66, -0.08], [-1.1, 0.02, -2.81]]}]}, "ground_state": {"method": "r²SCAN+rVV10", "program": "dft", "energy_above_hull_meV_per_atom": 114, "magnetic_order": "none"}, "notes_on_the_results": {"notes": ["The field's k-mesh was a little too coarse. So HSE06's response is corrected by two thirds of the change that r²SCAN shows from that mesh to a converged one, since HSE06's electronic permittivity changed by about that share in our tests. Uncorrected, the mean electronic permittivity is 5.22.", "Light that passes straight through the layers has indices of 2.277 and 2.355, which differ by 0.078."]}, "run_times": {"this_property": ["HSE06 single point (24 atoms, 12 k-points): 21 s on 16 vCPUs (AMD EPYC).", "HSE06 DFPT permittivity and Born charges with their ground state (24 atoms, 12 k-points): 15 min on 32 vCPUs (AMD EPYC).", "r²SCAN DFPT permittivity and Born charges with their ground state (24 atoms, 12 k-points): 6.0 min on 4 vCPUs (AMD EPYC 7R43).", "r²SCAN DFPT permittivity and Born charges with their ground state (24 atoms, 40 k-points, further k-points of its own for the field's response): 32 s on 16 vCPUs (AMD EPYC).", "Together these used 8.7 vCPU-hours."]}}